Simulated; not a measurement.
{"formula": "BaHfBi2", "space_group": "R-3m", "property": "electric field gradients and quadrupole couplings", "method": {"name": "r²SCAN+rVV10", "program": "dft", "known_error": "In our tests on 74 crystals, 83 quadrupole couplings of various elements lay typically 10% from the measured ones, and within 25% four times in five, though small ones can be far off."}, "notes": ["The gradients are for atoms at rest. Vzz is the tensor's principal value of largest size. A coupling is the size of eQVzz/h, for the isotope's tabulated quadrupole moment Q (Stone, IAEA, INDC(NDS)-0833, 2021, and for Bi arXiv:2503.19488). The gradients are calculated with harder PAW data than usual, which can change the gradients at elements other than Bi by about a tenth.", "Spin–orbit coupling is left out, which can move the gradients at and beside Hf and Bi. In our tests it moved some heavy elements' by next to nothing, and Bi's in Bi₂Se₃ by over half."], "caution": "Some of these results are doubtful; see the notes after them.", "structure": {"cell": {"a": 4.428, "c": 23.781}, "sites": [["Ba", "3a", 0, 0, 0], ["Hf", "3b", 0, 0, 0.5], ["Bi", "6c", 0, 0, 0.2342]], "relaxed_in": "r²SCAN+rVV10", "starting_structure": "a calculated one from the Alexandria database"}, "values": {"sites": {"Ba": {"Vzz_1e21_V_per_m2": -2.53, "asymmetry": 0.0, "isotope": "137Ba", "quadrupole_coupling_size_MHz": 14.4, "highest_NQR_line_MHz": 7.22}, "Hf": {"Vzz_1e21_V_per_m2": -5.05, "asymmetry": 0.0, "isotope": "177Hf", "quadrupole_coupling_size_MHz": 411, "highest_NQR_line_MHz": 88.1}, "Bi": {"Vzz_1e21_V_per_m2": -6.83, "asymmetry": 0.0, "Vzz_axis": "along c", "isotope": "209Bi", "quadrupole_coupling_size_MHz": 69.7, "highest_NQR_line_MHz": 11.6}}}, "ground_state": {"method": "r²SCAN+rVV10", "program": "dft", "energy_above_hull_meV_per_atom": 13, "magnetic_order": "none"}, "notes_on_the_results": {"notes": ["By Löwdin's projections, Bi's p orbital along the axis of Vzz holds 1.27 electrons, and the two across it 1.27 each on average. These counts move charge from anions to cations, so they compare only between sites with like neighbours, and to about 0.03 electron. In our tests an imbalance of under 0.2 electron followed the gradient poorly.", "At Ba and Hf, a coarser mesh of k-points may change the gradient by up to a quarter, or by 0.04 × 10²¹ V/m² where it is small.", "The remaining notes are on the crystal's structure and ground state.", "Spin–orbit coupling takes the ground state's density of states at the Fermi level from 0.18 to 0.23 per eV per atom."]}, "run_times": {"this_property": ["r²SCAN+rVV10 single point with electric field gradients, 2 runs (4 atoms, 800 eV cutoff): 22 s (3,200 k-points) and 86 s (8,788 k-points) on 16 vCPUs.", "r²SCAN+rVV10 single point (4 atoms, 1,728 k-points): 39 s on 4 vCPUs (Intel Xeon).", "Together these used 31 vCPU-minutes."]}}